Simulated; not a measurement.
{"material": "amorphous C₅₄H₄₆ at 1.783 g/cm³", "nominal_atomic_percent": {"C": 54.0, "H": 46.0}, "how_its_cells_were_made": "Learned potentials (NEPs) cooled 6 melts of about 148 atoms (starting temperature 4000 K) at 8.8 to 35 K/ps, at the stated density. Of several coolings of each, the amorphous one of lowest energy was annealed by the learned potential PET-MAD. The amorphous ones were 6 from NEP89. VASP, in r²SCAN+rVV10 without spin, then relaxed each glass's atoms at 0 K. Springs hindered gas molecules from forming while it was hot. The density is an input. So fast a quench leaves far more dangling bonds than a real film has, and the composition may really crystallise or unmix.", "remarks": ["Some of these results are doubtful; see the notes after them."], "cell": "Number 1 of 6. One cell's values scatter about the glass's.", "atoms_in_the_cell": {"C": 80, "H": 68}, "structure": {"method": "A learned potential's quench, last relaxed in r²SCAN+rVV10 by our DFT code.", "cubic_cell_side_angstrom": 9.86, "positions_angstrom": {"C": [[3.21, 5.2, 0.05], [1.16, 2.91, 7.61], [4.94, 2.05, 5.08], [0.09, 1.45, 4.77], [8.94, 4.37, 6.05], [3.43, 6.72, 0.03], [4.02, 4.22, 0.89], [5.71, 1.36, 0.16], [8.69, 3.63, 7.14], [7.86, 0.39, 5.0], [2.67, 0.46, 8.78], [2.1, 0.42, 5.75], [4.14, 1.53, 6.24], [0.89, 4.42, 0.87], [9.19, 1.91, 8.95], [8.53, 4.5, 1.97], [4.44, 1.79, 9.84], [2.7, 1.58, 6.07], [7.38, 5.27, 2.18], [4.83, 5.73, 7.83], [4.72, 6.33, 6.42], [9.04, 6.01, 0.04], [7.47, 3.98, 7.92], [9.34, 7.18, 7.68], [9.52, 7.61, 3.27], [9.85, 6.32, 8.77], [1.11, 0.25, 2.27], [2.02, 2.88, 6.35], [6.65, 1.32, 1.31], [7.03, 9.68, 1.3], [7.51, 8.73, 6.91], [9.41, 4.94, 0.93], [2.38, 2.42, 1.31], [3.81, 1.15, 8.65], [1.74, 5.04, 9.84], [1.25, 5.8, 8.75], [6.57, 8.24, 4.17], [7.91, 6.81, 0.33], [2.85, 9.0, 5.64], [0.93, 5.79, 5.93], [0.48, 3.08, 2.86], [1.4, 3.54, 5.1], [9.76, 9.32, 6.22], [5.04, 4.24, 7.77], [1.37, 8.68, 1.79], [0.64, 7.55, 2.39], [6.46, 5.05, 3.33], [6.96, 9.28, 9.73], [0.44, 4.59, 5.53], [4.62, 1.15, 7.43], [7.14, 6.42, 1.4], [8.62, 1.56, 4.52], [6.28, 3.85, 7.03], [5.99, 0.59, 7.64], [2.3, 5.91, 6.45], [3.39, 6.25, 4.18], [1.14, 8.93, 0.31], [4.13, 0.55, 3.13], [3.55, 5.75, 5.63], [9.84, 6.86, 6.29], [0.42, 8.15, 6.94], [1.32, 3.38, 1.79], [8.14, 2.63, 3.69], [7.92, 7.66, 7.85], [3.57, 5.95, 8.6], [2.35, 5.99, 7.79], [6.27, 0.38, 9.07], [8.35, 9.44, 6.12], [6.07, 9.08, 6.98], [0.98, 2.44, 4.11], [0.67, 0.4, 5.57], [8.96, 3.43, 2.88], [4.35, 1.95, 3.69], [1.98, 0.29, 0.13], [4.49, 7.57, 0.61], [7.0, 9.65, 4.17], [1.9, 1.05, 1.25], [3.58, 2.77, 0.74], [9.55, 2.5, 7.6], [7.8, 8.09, 9.33]], "H": [[7.02, 4.78, 4.23], [9.38, 1.69, 6.91], [8.16, 1.58, 8.97], [7.33, 3.34, 8.79], [2.44, 8.49, 1.93], [9.81, 1.04, 9.12], [1.41, 0.36, 3.29], [3.1, 8.59, 6.62], [5.03, 3.12, 5.25], [0.03, 0.48, 2.22], [7.07, 2.75, 3.63], [1.92, 1.95, 3.89], [7.24, 6.82, 7.67], [3.9, 5.59, 3.49], [2.82, 3.55, 6.62], [0.09, 9.23, 0.22], [6.32, 7.02, 1.72], [5.02, 2.5, 3.03], [4.24, 8.61, 0.39], [3.83, 4.5, 1.93], [5.75, 4.24, 3.15], [7.56, 4.99, 8.32], [5.46, 7.38, 0.17], [1.42, 8.15, 7.31], [4.56, 7.39, 6.48], [5.88, 5.94, 3.52], [6.78, 1.22, 7.22], [9.35, 2.61, 9.78], [5.11, 3.83, 8.76], [5.5, 8.09, 4.35], [2.33, 6.26, 3.91], [2.25, 8.26, 5.11], [4.15, 3.78, 7.34], [5.54, 8.39, 7.62], [3.17, 0.16, 3.43], [4.17, 0.54, 2.04], [1.68, 2.37, 8.38], [6.71, 0.38, 3.33], [7.54, 1.92, 1.12], [5.09, 4.35, 0.73], [2.3, 9.76, 7.94], [4.55, 7.48, 1.7], [7.09, 7.65, 4.93], [3.44, 2.53, 3.64], [2.2, 4.06, 4.56], [6.21, 1.67, 2.23], [1.32, 8.14, 9.46], [4.88, 9.72, 3.49], [3.79, 9.12, 5.12], [3.74, 4.68, 5.54], [6.8, 7.82, 3.2], [2.49, 7.2, 0.13], [9.15, 8.56, 3.64], [8.23, 5.16, 5.83], [8.0, 9.46, 1.75], [5.68, 6.2, 8.36], [9.07, 7.03, 5.55], [6.41, 4.43, 6.12], [8.78, 8.54, 9.49], [6.24, 2.82, 6.72], [5.95, 1.66, 5.11], [9.05, 6.7, 3.62], [6.28, 9.12, 1.86], [5.58, 9.11, 6.02], [1.17, 3.94, 7.92], [1.0, 6.57, 2.07], [5.65, 6.19, 5.88], [3.77, 7.26, 4.03]]}}, "density": {"method": "It's an input.", "g_per_cm3": 1.78}, "pressure": {"method": "The static pressure at that density, in r²SCAN+rVV10 by our DFT code.", "known_error": "It was within 1.5 GPa of VASP's in 19 films. It depends on the quench, and isn't a prediction of a deposited film's stress.", "gpa": 7.4}, "thermal_conductivity": {"method": "Calculated by the harmonic theory of Allen and Feldman, in r²SCAN+rVV10 without spin, by our plane-wave PAW DFT code. That relaxed the cell's atoms again at its volume, to 0.003 eV/Å, and found its force constants by perturbation theory, at 500 eV and the k-point (¼, ¼, ¼). They were interpolated to 4×4×4 wavevectors, with the long-ranged forces of the Born charges. A mode's diffusivity sums its couplings to the others by the heat flux, and we gave that sum's delta function a Gaussian's standard deviation of 2.5 meV, which is four spacings of the lower half of the modes. The modes have Bose–Einstein statistics, and the structure is frozen at every temperature. Anharmonicity, the long free paths of sound waves, any electrons' heat and a film's interfaces are left out.", "known_error": "It failed its check, and can read far too low. For 17 films of silicon nitride, silicon and carbon at room temperature, it gave a median 0.7 of the measured value, and 0.4 to 1.0 for eight in ten. It told them apart no better than one constant does. Hydrogenated silicon came out at a third of the measured value, and a bulk diamond-like carbon at under a tenth. Three carbon films read 0.8 to 1.5 at room temperature, and 0.4 to 0.9 at 100 K.", "at_300_k_w_per_m_k": 0.903, "along_x_y_and_z_at_300_k_w_per_m_k": [0.907, 0.954, 0.85], "by_temperature_w_per_m_k": {"100 K": 0.332, "150 K": 0.515, "200 K": 0.668, "250 K": 0.796, "300 K": 0.903, "400 K": 1.07, "500 K": 1.18, "600 K": 1.26}}, "dielectric_response": {"method": "Perturbation theory in r²SCAN+rVV10 by our DFT code, on a shifted 2×2×2 mesh, with the ions' part from the harmonic modes at Γ. One soft mode can dominate that part in a cell.", "known_error": "These weren't checked against measurements, and defect levels in a quenched cell's gap can inflate them. In 16 cells the electronic constant was a median 7% above that of a method in VASP, and the static one 11%.", "electronic_dielectric_constant": 5.13, "static_dielectric_constant": 5.38, "mean_born_charges_e": {"C": -0.01, "H": 0.01}}, "notes_on_the_results": {"remarks": ["The cells together hold free molecules, which a real film might lose: 1 C2H6."]}, "run_times": ["r²SCAN+rVV10 relaxation, perturbation theory with a field and Allen–Feldman sums in our DFT code (148 atoms): 661 s on 16 vCPUs (AMD EPYC)."]}